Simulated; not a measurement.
{"formula": "LiPbUCl6", "space_group": "P-31c", "property": "band gap", "method": {"name": "HSE06, without phonons or spin–orbit coupling", "program": "dft", "known_error": "We have no test on such magnets, and in our tests on four magnetic dioxides of actinides HSE06 missed the measured gap by 0.3 eV on average."}, "notes": ["Spin–orbit coupling, which is left out, may narrow this gap.", "In our tests on 186 insulators with lead, it took 0.3 eV off the gap in the median, and up to 1.4.", "The remaining notes are on the crystal's structure and ground state.", "The ground state's moments on uranium are the spins alone, without the orbital moments that spin–orbit coupling brings. The real moments on uranium, and their order, may be quite different, or they may vanish.", "r²SCAN+U can choose the wrong magnetic order, or give one to a crystal that really has none."], "caution": "Some of these results are doubtful; see the notes after them.", "structure": {"cell": {"a": 6.848, "c": 12.58}, "sites": [["Li", "2c", "1/3", "2/3", 0.25], ["Pb", "2b", 0, 0, 0], ["U", "2d", "2/3", "1/3", 0.25], ["Cl", "12i", 0.0194, 0.3605, 0.1306]], "relaxed_in": "r²SCAN+U (U = 1 eV on uranium)", "starting_structure": "a calculated one from the Alexandria database"}, "values": {"band_gap_eV": 2.59, "gap_type": "direct", "valence_top_at": "M", "conduction_bottom_at": "M", "least_direct_gap_eV": 2.59, "band_gap_with_spin_orbit_eV": null, "sizes_of_the_largest_moments_within_atomic_spheres_μB": {"U": 2.71}}, "ground_state": {"method": "r²SCAN+U", "program": "dft", "energy_above_hull_meV_per_atom": 53, "band_gap_eV": 2.04, "band_gap_with_spin_orbit_eV": 1.03, "magnetic_order": "ferromagnetic", "kind_of_order_is_decided_in_this_method": false}, "notes_on_the_results": {"notes": ["Both edges belong to the majority spin.", "The valence bands are as high at Γ, to within 0.01 eV.", "HSE06's state is the lower of two that were found with the d or f orbitals filled differently, by 12 meV per atom.", "HSE06 with spin–orbit coupling isn't set up here for magnets. The change that the coupling makes in r²SCAN+U would leave a gap of 1.58 eV, but what it does to this partly filled shell there needn't hold in HSE06.", "The remaining notes are on the crystal's structure and ground state.", "The magnetic order is undecided, since the lowest states are too close to rank with confidence.", "The gap depends on the order: in r²SCAN+U and on the same k-points, another state, with opposed spins and no net moment, has a gap that is 0.12 eV wider."]}, "run_times": {"this_property": ["HSE06 single point with band energies (18 atoms, 18 k-points, bands at 2 k-points, spin-polarised): 5.2 min on 16 vCPUs (Intel Xeon).", "HSE06 single point with band energies (18 atoms, 18 k-points, bands at 2 k-points, spin-polarised): 2.4 min on 32 vCPUs (Intel Xeon).", "PBEsol+U single point, 5 runs (18 atoms, 12 k-points, spin-polarised): 24 s to 8.0 min each on 4 vCPUs (Intel Xeon), summing to 20 min.", "PBEsol+U search for the lowest filling of the orbitals (18 atoms, 12 k-points, spin-polarised, light settings): 17 min on 4 vCPUs (Intel Xeon).", "Together these used 5.1 vCPU-hours."]}}